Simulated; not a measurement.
{"formula": "LaScP", "space_group": "P4/nmm", "property": "orbital make-up of the electronic states", "method": {"name": "r²SCAN, with Löwdin's projections of the states", "program": "our DFT code", "known_error": "In our tests on 61 crystals, our DFT code and VASP agreed within 0.05 eV on a centre and 1 point on a share nine times in ten, but another choice of orbitals often changes a share by 10 to 60% of itself, and typically moves a centre by 0.1 eV, or by 0.3 for an early metal's d and 0.7 for a metal's p."}, "notes": ["Our DFT code projects the states on free atoms' orbitals, made orthogonal by Löwdin's method, and our own script averages over energy, so counts and shares are approximate.", "A shell's centre is the mean energy of the middle 80% of its filled states, over all its element's atoms, and its marks are the means around their 10% and 90% points. Its count includes its share of the bonds, so a formally empty shell has one too.", "Energies are from the Fermi level, and states are counted down to −12 eV, or −17 for La 5d, Sc 3d and P 3p. A shell may have gaps between its marks, so its centre is a mean and needn't be a level. Weight in a distant band can pull a mark far out, and the centre too.", "Densities of states are of both spins, and are converged to about 5%, except beside narrow peaks and in dips. Those at the Fermi level are averaged over about 0.1 eV, so beside a steep edge they take in its tail.", "The rest of the states lies in shells that aren't named, such as most elements' outer s, or in no orbital, as between the atoms. Most metals' empty p shells aren't projected on, so their neighbours' counts and shares take in part of that weight.", "The d shells of La and Sc are wide enough to take in part of the neighbours' states, so their weight in the filled states and at the Fermi level can be too high.", "The f shell of La is empty in the free atom, so its count is mixed in from other states, and its weight in the filled states and at the Fermi level depends much on the projection.", "The remaining notes are on the crystal's structure and ground state.", "r²SCAN can give a metal moments that are too large, or that the real one lacks, and can choose the wrong order."], "structure": {"origin_choice": 2, "cell": {"a": 4.145, "c": 8.289}, "sites": [["La", "2c", 0.25, 0.25, 0.3518], ["Sc", "2a", 0.75, 0.25, 0], ["P", "2c", 0.25, 0.25, 0.7748]], "relaxed_in": "r²SCAN", "starting_structure": "a calculated one from the Alexandria database"}, "values": {"filled_shells": {"La 5d": {"electrons_per_atom": 2.2, "centre_eV": -1.98, "lower_mark_eV": null, "upper_mark_eV": -0.4}, "La 4f": {"electrons_per_atom": 0.1, "centre_eV": -1.71, "lower_mark_eV": -4.6, "upper_mark_eV": -0.2}, "Sc 3d": {"electrons_per_atom": 1.9, "centre_eV": -1.61, "lower_mark_eV": -5.2, "upper_mark_eV": -0.3}, "P 3p": {"electrons_per_atom": 3.9, "centre_eV": -3.32, "lower_mark_eV": -4.3, "upper_mark_eV": -2.5}}, "states_at_the_fermi_level_per_eV_per_atom": 0.4, "mean_states_per_eV_per_atom_in_ranges_from_the_fermi_level": {"−1.5 to 0 eV": 0.66, "−0.3 to 0 eV": 0.45, "0 to 0.3 eV": 0.79, "0 to 1.5 eV": 0.95}, "shares_at_the_fermi_level_percent": {"Sc 3d": 54, "La 5d": 26, "La 4f": 5, "P 3p": 5, "the rest": 9}, "states_at_the_fermi_level_per_eV_per_atom_of_its_element": {"La 5d": 0.32, "La 4f": 0.066, "Sc 3d": 0.65, "P 3p": 0.06}}, "ground_state": {"method": "r²SCAN", "program": "our DFT code", "energy_above_hull_meV_per_atom": 41, "magnetic_order": "ferromagnetic"}, "notes_on_the_results": {"notes": ["Part of La 5d lies far down, among the s bands, which pull its lower mark down to −6.4 eV, so that isn't given as a value.", "Within 1.5 eV of the Fermi level the density of states, per eV and atom and averaged over about 0.1 eV, is highest (1.39) at the upper end of that range. Within 1.5 eV of the Fermi level it is lowest (0.052) at the lower end of that range."]}, "run_times": {"this_property": ["Our DFT code, r²SCAN single point with density of states (6 atoms, 405 k-points, 2,048-point k-mesh for the density of states, spin-polarised): 13 s on 16 vCPUs (AMD EPYC)."]}}